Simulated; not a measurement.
{"formula": "YAsO4", "space_group": "I4_1/amd", "property": "Bader charges", "method": {"name": "r²SCAN, with Bader's analysis of the density", "program": "our DFT code", "known_error": "In our tests on over 100 crystals, our DFT code's and VASP's mean charges of an element differed by 0.01 e in the median, and by about 0.3 e at most, in perchlorates, where our DFT code's match a calculation with all the electrons."}, "notes": ["A Bader charge is not an oxidation state: in a salt it's usually smaller, and in an alloy it also counts how the atoms share the space.", "Our own script averages the atoms' charges, and gives any maximum of the density on a bond between two like atoms of a non-metal or metalloid to those atoms.", "The remaining notes are on the crystal's structure and ground state.", "The gap in r²SCAN is typically 20 to 30% too narrow, by our tests."], "structure": {"origin_choice": 2, "cell": {"a": 7.066, "c": 6.298}, "sites": [["Y", "4a", 0, 0.75, 0.125], ["As", "4b", 0, 0.25, 0.375], ["O", "16h", 0, 0.0686, 0.2009]], "relaxed_in": "r²SCAN", "starting_structure": "a calculated one from the Materials Project"}, "values": {"mean_charges_e": {"Y": 2.34, "As": 2.85, "O": -1.3}, "mean_basin_volumes_Å3": {"Y": 11.9, "As": 7.6, "O": 14.8}}, "ground_state": {"method": "r²SCAN", "program": "our DFT code", "energy_above_hull_meV_per_atom": 0, "magnetic_order": "none"}, "run_times": {"this_property": ["Our DFT code, r²SCAN single point with Bader charges (12 atoms, 256 k-points): 11 s on 4 vCPUs (AMD EPYC)."]}}